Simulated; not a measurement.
{"formula": "Ge3N4", "space_group": "P31c", "property": "spontaneous polarisation and its reversal", "method": {"name": "r²SCAN, by the Berry phase along a path from a relaxed non-polar structure, at 0 K", "program": "The DFT code, with our own scripts for that structure, the path, the branch and the barrier", "known_error": "In our tests on 22 ferroelectric phases, the polarisation at 0 K was typically 28% from the one measured at finite temperature and usually too high, by half or more in all five with barriers under 5 meV per atom. At worst it was 6.6 times the measured one in SrBi₂Ta₂O₉ and 3.5 times in Sn₂P₂S₆, or 1.9 and 2.3 times other published values, which we took up only after seeing those misses. No measurement tests the barrier or the field."}, "notes": ["The reference was relaxed with its symmetry held, and is given with its own axes, origin and order of sites.", "The reference is the top of the path. Another route could be easier.", "The remaining notes are on the crystal's structure and ground state.", "The gap in r²SCAN is typically 20 to 30% too narrow, by our tests."], "caution": "Some of these results are doubtful; see the notes after them.", "structure": {"cell": {"a": 8.215, "c": 5.939}, "sites": [["Ge", "6c", 0.0823, 0.5115, 0], ["Ge", "6c", 0.0859, 0.8326, 0.2963], ["N", "2a", 0, 0, 0.2971], ["N", "2b", "1/3", "2/3", 0.9391], ["N", "6c", 0.0032, 0.6835, 0.0427], ["N", "6c", 0.0447, 0.3885, 0.2722]], "relaxed_in": "r²SCAN", "starting_structure": "a calculated one from the Materials Project"}, "values": {"spontaneous_polarisation_μC_per_cm2": null, "switching_barrier_upper_bound_meV_per_atom": 181, "polar_well_depth_upper_bound_meV_per_atom": 181, "ideal_switching_field_upper_bound_MV_per_cm": null, "polarisation_by_this_route_μC_per_cm2": 0, "reference_band_gap_eV": 2.67, "reference_energy_above_the_crystal_meV_per_atom": 181, "reference_structure": {"space_group": "P-62c", "cell": {"a": 8.019, "c": 6.081}, "sites": [["Ge", "6g", 0.2223, 0, 0], ["Ge", "6h", 0.0754, 0.6005, 0.25], ["N", "2a", 0, 0, 0], ["N", "2c", "1/3", "2/3", 0.25], ["N", "6g", 0.681, 0, 0], ["N", "6h", 0.3498, 0.0116, 0.25]]}}, "ground_state": {"method": "r²SCAN", "program": "dft", "energy_above_hull_meV_per_atom": 0, "magnetic_order": "none"}, "notes_on_the_results": {"notes": ["The polarisation is given as this route's and not as the crystal's, since the route carries so little charge for its barrier that a field is unlikely to drive it.", "The polarisation by this route is under 0.3 μC/cm², which the calculation doesn't resolve, and is given as 0. The polarisation by this route is the change from the reference, a non-polar structure halfway to the reversed crystal, on the one branch that the Berry phase follows over 7 points of a path from there to the crystal, which are interpolated and not relaxed. It is the charge that this route carries, and one that moves other atoms, or turns whole molecules, can give another size or the opposite sign.", "No switching field is given, since that needs a clear barrier, and a polarisation that is sizeable and grows steadily all along the path.", "The path has a gap at every point that was calculated.", "Of five possible references that were found, DFT was given only the one that a learned potential, PET-OMat, chose after relaxing each itself. No value here is the potential's."]}, "run_times": {"this_property": ["The learned potential PET-OMat, screening of polarisation-switching paths (28 atoms, 5 paths): 33 s on 4 vCPUs (AMD EPYC).", "r²SCAN relaxation (28 atoms, 36 k-points, 8 steps): 31 s on 16 vCPUs (AMD EPYC).", "r²SCAN single point (28 atoms, 150 k-points): 58 s on 4 vCPUs (Intel Xeon).", "r²SCAN single point with band energies (28 atoms, 36 k-points, bands at 44 k-points): 16 s on 16 vCPUs (AMD EPYC).", "r²SCAN single point with band energies (28 atoms, 36 k-points, bands at 13 k-points): 59 s on 4 vCPUs (Intel Xeon).", "r²SCAN single point with Berry-phase polarisation, 7 runs (28 atoms, 45 k-points): 2.4 to 3.3 min each on 4 vCPUs (Intel Xeon), summing to 21 min.", "Together these used 1.8 vCPU-hours."]}}